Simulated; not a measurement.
{"formula": "Fr2Pa2S5", "space_group": "Cmce", "property": "relaxed structure and formation energy", "method": {"name": "r²SCAN+rVV10", "program": "dft", "known_error": "On compounds of Pa to Cm in our tests, with or without rVV10, it missed over 50 measured formation enthalpies by 0.07 to 0.08 eV per atom and 147 volumes by 2.2% on average."}, "notes": ["A learned potential took the relaxation's first steps, and DFT finished it. No distortion of lower symmetry was looked for, except any that an order of spins or orbitals brings, so the crystal may be unstable against one.", "The values with spin–orbit coupling rest on a further run, with no atom moved and the spins started along c. All the others leave it out. With Pa to Cm we haven't tested the coupling's effect on the formation energy against measurement, and it can differ much between functionals and between programs.", "The hull is built from a list of measured and predicted phases of these elements, in the same method. Most of those were relaxed by a learned potential and then loosely by DFT, which in a few left the potential's cell as it was.", "A label such as S1 counts that element's sites, in the structure's order.", "Our list of phases has no other structure of this formula, so none was compared.", "Nearly all the compounds of Fr from which the hull is built are copies of like elements' compounds, so a missing competing phase is likelier than usual.", "Few compounds of Pa have been made, so a missing competing phase is likelier than usual.", "A partly filled 5f shell has several states in r²SCAN, and a calculation can end in one that is up to 0.1 eV per atom above the lowest, with another gap and another ranking of the magnetic orders.", "The moments on protactinium are the spins alone, without the orbital moment, which opposes the spin and is usually as large or larger. The real moments on protactinium, and their order, may be quite different, or they may vanish.", "Francium and protactinium have no stable isotopes, so this crystal is radioactive.", "Its two gaps alone don't show whether spin–orbit coupling has inverted the bands.", "r²SCAN+rVV10 can choose the wrong magnetic order, or give one to a crystal that really has none."], "caution": "Some of these results are doubtful; see the notes after them.", "values": {"formation_energy_eV_per_atom": -1.814, "energy_above_hull_meV_per_atom": 0, "band_gap_eV": 0.12, "gap_is_direct": false, "least_direct_gap_eV": 0.26, "density_g_per_cm3": 7.03, "volume_Å3_per_atom": 28.04, "magnetic_order": "ferromagnetic", "kind_of_order_is_decided_in_this_method": false, "net_moment_μB_per_formula_unit": 2.0, "formation_energy_with_spin_orbit_eV_per_atom": -1.822, "band_gap_with_spin_orbit_eV": 0.09, "dimensions_of_bonding": 3, "is_polar": false, "nearest_neighbours_Å": {"Pa–S": 2.73, "Fr–S": 3.49}, "neighbours": {"Fr": "7 S (4 at 3.49, 1 at 3.59 and 2 at 3.62 Å)", "Pa": "8 S (2 at 2.73, 2 at 2.88 and 4 at 2.91 Å) and 1 Pa at 3.48 Å", "S1": "4 Pa at 2.88 Å and 2 Fr at 3.59 Å", "S2": "3 Pa (1 at 2.73 and 2 at 2.91 Å) and 3 Fr (2 at 3.49 and 1 at 3.62 Å)"}, "lowest_mixture_of_other_formulas": [{"formula": "Fr2PaS3", "space_group": "Cmcm", "share_of_atoms": 0.444, "formation_energy_eV_per_atom": -1.643, "structure_is_by_analogy": true}, {"formula": "FrPaS3", "space_group": "Pm-3m", "share_of_atoms": 0.37, "formation_energy_eV_per_atom": -1.812, "structure_is_by_analogy": true}, {"formula": "Pa2S3", "space_group": "Pnma", "share_of_atoms": 0.185, "formation_energy_eV_per_atom": -1.912, "structure_is_by_analogy": true}], "energy_above_that_mixture_meV_per_atom": -59}, "structure": {"cell": {"a": 17.151, "b": 7.669, "c": 7.675}, "sites": [["Fr", "8d", 0.2094, 0, 0], ["Pa", "8f", 0, 0.1603, 0.3397], ["S", "4a", 0, 0, 0], ["S", "16g", 0.1003, 0.1448, 0.6446]], "relaxed_in": "r²SCAN+rVV10", "before_relaxation": {"source": "a guess, made by putting other elements into another crystal's structure, with its cell estimated from like compounds, by learned potentials and a fit to DFT's volumes", "space_group": "Cmce", "cell": {"a": 17.163, "b": 7.767, "c": 7.77}, "sites": [["Fr", "8d", 0.2069, 0, 0], ["Pa", "8f", 0, 0.1595, 0.3406], ["S", "4a", 0, 0, 0], ["S", "16g", 0.101, 0.1456, 0.6453]]}}, "notes_on_the_results": {"notes": ["Through its 8 S, Pa shares faces with 5 Pa, and corners with 2 Pa. That count leaves out Fr.", "The formation energy is relative to bcc Fr (a calculated form, as the solid has never been made), tetragonal Pa and orthorhombic S₈.", "The relaxed crystal is itself among the listed phases, one built by analogy with a form of Cs₂Pa₂S₅.", "The magnetic order is undecided, since the lowest states are too close to rank with confidence.", "The band gap runs from the top of the valence bands at the zone-boundary point k = (1, 0, 0) in the majority spin to the bottom of the conduction bands at the zone-boundary point k = (1, 0, 0) in the other. The least direct gap within one spin lies at Γ. r²SCAN puts the filled 5f levels of protactinium too high and the empty ones too low, so the real gap may be much wider than r²SCAN's. Here k is in the reciprocal axes of the conventional cell."]}, "run_times": {"relaxation_and_ground_state": ["The learned potential PET-MAD, first guess at the structure, which DFT may not use (18 atoms): 15 s on 4 vCPUs (Intel Xeon).", "r²SCAN+rVV10 single point, 2 runs (18 atoms): 50 s (36 k-points, light settings) and 2.6 min (3×3×3 k-mesh, spin-polarised) on 4 vCPUs (Intel Xeon).", "r²SCAN+rVV10 single point, 18 runs (spin-polarised): from 39 s (18 atoms, 36 k-points, light settings) to 19 min (72 atoms, 16 k-points, light settings) on 16 vCPUs, summing to 54 min.", "r²SCAN+rVV10 relaxation, 2 runs (spin-polarised): 6.2 min (18 atoms, 90 k-points, 7 steps) and 33 min (36 atoms, 18 k-points, 19 steps) on 16 vCPUs (Intel Xeon).", "r²SCAN+rVV10 single point with band energies, 3 runs (18 atoms, spin-polarised): from 81 s (36 k-points, bands at 16 k-points) to 3.6 min (144 k-points, bands at 20 k-points) on 16 vCPUs (Intel Xeon), summing to 8.2 min.", "r²SCAN+rVV10+SOC single point with band energies, 2 runs (18 atoms, 36 k-points): 6.8 min (bands at 16 k-points) and 19 min (with a search for the band edges over many further k-points) on 16 vCPUs.", "Together these used 34 vCPU-hours."]}}